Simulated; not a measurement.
{"formula": "C11H9CuIN3O", "space_group": "P-1", "property": "Seebeck coefficient against doping and temperature", "of": {"carriers": "electrons"}, "method": {"name": "Boltzmann equation at a constant relaxation time, on HSE06's bands with spin–orbit coupling, as our own script fitted them to its levels and r²SCAN's", "program": "The DFT code and BoltzTraP2 26.3.1", "known_error": "In our only tests with gaps over 1 eV in r²SCAN, on three oxides and TiCoSb, whose gaps reach 2.2 eV, it fell short of all 14 measured coefficients, typically by a third. Our checks add no k-points between the lines that a note describes, so a value can occasionally be off by several times what they show, above all where many bands cross near an edge, as in a supercell."}, "notes": ["Each mass is that of one parabolic band with as many electrons and the same conductivity or Seebeck coefficient.", "The values without an axis are for grains of all orientations side by side. In so low a symmetry the axes are the conductivity's principal ones, which are found anew at each doping and temperature.", "While one sign of carrier conducts, the coefficient depends on how the relaxation time changes with energy, and not on its length. The second set of values has scattering in proportion to the density of states, which in doped crystals missed measurements by more, nearly always falling short, and sometimes had the wrong sign.", "The highest power factor is sought among the dopings of 10¹⁷ to 10²¹ per cm³ that give the coefficient the carriers' own sign, and leave the Fermi level within 0.5 eV of the gap.", "Doping only moves the Fermi level in the static crystal's bands, which is crude at 10²¹ per cm³. Phonon drag and polarons are left out, and whether the crystal can be so doped or so heated isn't calculated.", "The remaining notes are on the crystal's structure and ground state.", "r²SCAN binds monovalent Cu in halides too weakly against divalent Cu and the metal, by 0.3 to 0.5 eV for each Cu atom in our tests against measurement. So it makes the real CuCl, CuBr and CuI unstable, and halides with less Cu too stable.", "r²SCAN+rVV10 puts Cu's and Ag's filled d levels too high, so such a compound's gap is typically 0.6 to 1.1 eV too narrow, and can close."], "values": {"net_doping_per_cm3": [1e+18, 1e+19, 1e+20, 1e+21], "seebeck_coefficient_microvolt_per_K": {"300 K": [-646, -448, -254, -72], "600 K": [-706, -508, -310, -110], "900 K": [-731, -532, -334, -130]}, "seebeck_coefficient_with_scattering_by_density_of_states_microvolt_per_K": {"300 K": [-585, -388, -197, -46], "600 K": [-673, -474, -278, -92], "900 K": [-710, -512, -314, -117]}, "seebeck_coefficient_by_axis_microvolt_per_K": {"best conducting": {"300 K": [-657, -459, -264, -77], "600 K": [-713, -515, -316, -116], "900 K": [-736, -538, -339, -136]}, "second": {"300 K": [-638, -440, -246, -60], "600 K": [-696, -498, -299, -97], "900 K": [-720, -521, -322, -116]}, "third": {"300 K": [-592, -393, -198, -47], "600 K": [-671, -472, -275, -87], "900 K": [-706, -508, -310, -111]}}, "conductivity_over_relaxation_time_1e18_per_ohm_m_s": {"300 K": [0.0069, 0.068, 0.66, 4.7], "600 K": [0.0044, 0.044, 0.43, 3.4], "900 K": [0.0032, 0.032, 0.31, 2.6]}, "conductivity_over_relaxation_time_by_axis_1e18_per_ohm_m_s": {"best conducting": {"300 K": [0.013, 0.13, 1.3, 10], "600 K": [0.0091, 0.091, 0.89, 7.2], "900 K": [0.0068, 0.068, 0.67, 5.6]}, "second": {"300 K": [0.0055, 0.055, 0.52, 3.5], "600 K": [0.0033, 0.033, 0.32, 2.4], "900 K": [0.0023, 0.023, 0.22, 1.7]}, "third": {"300 K": [0.0019, 0.019, 0.17, 0.66], "600 K": [0.00086, 0.0085, 0.08, 0.5], "900 K": [0.00054, 0.0053, 0.052, 0.37]}}, "fermi_level_above_the_conduction_band_bottom_eV": {"300 K": [-0.13, -0.07, -0.01, 0.08], "600 K": [-0.33, -0.21, -0.09, 0.06], "900 K": [-0.54, -0.36, -0.18, 0.02]}, "conductivity_mass_in_electron_masses": {"300 K": [4.1, 4.1, 4.3, 6.0], "600 K": [6.3, 6.4, 6.5, 8.4], "900 K": [8.8, 8.8, 9.0, 11]}, "seebeck_mass_in_electron_masses": {"300 K": [3.3, 3.3, 3.2, 2.5], "600 K": [2.6, 2.6, 2.6, 2.0], "900 K": [2.1, 2.1, 2.1, 1.7]}, "highest_power_factor_over_relaxation_time_1e10_W_per_m_K2_s": {"300 K": 5.0, "600 K": 5.7, "900 K": 5.3}, "doping_at_that_power_factor_per_cm3": {"300 K": 3e+20, "600 K": 4e+20, "900 K": 5e+20}, "seebeck_coefficient_at_that_power_factor_microvolt_per_K": {"300 K": -174, "600 K": -194, "900 K": -199}, "gap_of_these_bands_eV": 2.62}, "structure": {"cell": {"a": 8.567, "b": 8.754, "c": 9.231, "alpha": 69.69, "beta": 69.55, "gamma": 85.41}, "sites": [["Cu", "2i", 0.0652, 0.1041, 0.3617], ["C", "2i", 0.0077, 0.7411, 0.1603], ["C", "2i", 0.1254, 0.8056, 0.8685], ["C", "2i", 0.1474, 0.7538, 0.0205], ["C", "2i", 0.1445, 0.2136, 0.8588], ["C", "2i", 0.1548, 0.1609, 0.0148], ["C", "2i", 0.2213, 0.426, 0.2092], ["C", "2i", 0.3134, 0.713, 0.0358], ["C", "2i", 0.3301, 0.5588, 0.1597], ["C", "2i", 0.3469, 0.2637, 0.3883], ["C", "2i", 0.4536, 0.5382, 0.2307], ["C", "2i", 0.4614, 0.3892, 0.3463], ["O", "2i", 0.4257, 0.9479, 0.837], ["N", "2i", 0.0226, 0.1538, 0.1496], ["N", "2i", 0.2289, 0.2813, 0.3202], ["N", "2i", 0.4483, 0.8032, 0.9495], ["H", "2i", 0.0199, 0.7005, 0.2807], ["H", "2i", 0.1239, 0.4351, 0.1572], ["H", "2i", 0.2289, 0.8139, 0.7569], ["H", "2i", 0.2545, 0.2165, 0.7541], ["H", "2i", 0.2718, 0.1241, 0.0344], ["H", "2i", 0.3495, 0.1445, 0.4774], ["H", "2i", 0.4452, 0.6312, 0.5952], ["H", "2i", 0.4614, 0.0019, 0.2232], ["H", "2i", 0.4603, 0.3607, 0.8043], ["I", "2i", 0.2116, 0.8289, 0.4322]], "relaxed_in": "r²SCAN+rVV10", "starting_structure": "a measured one from the Crystallography Open Database"}, "ground_state": {"method": "r²SCAN+rVV10", "program": "dft", "energy_above_hull_meV_per_atom": 297, "magnetic_order": "none"}, "notes_on_the_results": {"notes": ["The bands are r²SCAN's, corrected by a fit to HSE06's own levels at 48 k-points. Near the edges the fit misses a point that is left out of it by about 9 meV, on average.", "The bands have a gap of 2.62 eV.", "Within 0.3 eV of their bottom, the conduction bands have minima at the zone-boundary point k = (0.5, 0, 0) (one valley) and at the zone-boundary point k = (0.5, −0.5, 0) (one valley, 0.14 eV higher). Here k is in the reciprocal axes of the conventional cell. Valleys with a barrier of under 15 meV between them count as one. Where two bands cross, the interpolation can make the crossing look like a valley.", "The sums count the calculated bands' states within 1.2 eV of the band edges, with BoltzTraP2's limit on the Fermi function's argument (fd._FD_XMAX) set to 60. For the second set, our script finds the mean squared velocity at each energy in bins of 0.005 meV, on up to eight randomly shifted k-meshes.", "BoltzTraP2 interpolated the bands from 299 k-points that symmetry leaves distinct, and misses further points near the edges by about 1 meV. The crystal's lattice planes lie up to 8.2 Å apart, so each k-point near a band edge was put on a line of 16 across the zone, at right angles to those planes. As a check, the sums were repeated with lines of half as many, and with a Fourier series that is smoother from one line to the next, each time with other random shifts. That changes the given tables of Seebeck coefficients and conductivities by 2% or less, with a coefficient's size taken as at least 86 μV/K and at most 500."]}, "run_times": {"this_property": ["r²SCAN single point, 2 runs (52 atoms): 11 s (18 k-points) and 26 s (80 k-points) on 16 vCPUs (AMD EPYC).", "r²SCAN single point with band energies, 3 runs (52 atoms, 18 k-points): from 17 s (bands at 30 k-points) to 37 s (bands at 98 k-points) on 16 vCPUs (AMD EPYC), summing to 75 s.", "r²SCAN+SOC single point with band energies, 4 runs (52 atoms, 18 k-points): from 30 s (bands at 6 k-points) to 1.7 min (bands at 40 k-points) on 16 vCPUs (Intel Xeon), summing to 4.1 min.", "Gaussian-process model of a hybrid's correction to the bands, 4 runs: 1 s each on 4 vCPUs (AMD EPYC), summing to 4 s.", "HSE06+SOC single point with band energies, 7 runs (52 atoms, 8 k-points, bands at 6 k-points, light settings): 2.6 to 4.5 min each on 32 vCPUs (Intel Xeon), summing to 23 min.", "r²SCAN+SOC single point with band energies, 4 runs (52 atoms, 18 k-points): from 2.5 min to 3.6 min (both of those: bands at 61 k-points) on 16 vCPUs (Intel Xeon), summing to 12 min.", "BoltzTraP2, band interpolation and Boltzmann transport, 3 runs (52 atoms, 14 bands): from 18 s (151 irreducible k-points) to 27 s (299 irreducible k-points) on 4 vCPUs (AMD EPYC), summing to 68 s.", "BoltzTraP2, band interpolation and search for valleys (52 atoms, 14 bands, 63 irreducible k-points): 4 s on 4 vCPUs (AMD EPYC).", "Together these used 17 vCPU-hours."]}}